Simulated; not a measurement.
{"formula": "Sr3Ge2O7", "space_group": "I4/mmm", "property": "electric field gradients and quadrupole couplings", "method": {"name": "r²SCAN", "program": "dft", "known_error": "In our tests on 74 crystals, 83 quadrupole couplings of various elements lay typically 10% from the measured ones, and within 25% four times in five, though small ones can be far off."}, "notes": ["The gradients are for atoms at rest. Vzz is the tensor's principal value of largest size. A coupling is the size of eQVzz/h, for the isotope's tabulated quadrupole moment Q (Stone, IAEA, INDC(NDS)-0833, 2021). A site's number counts its element's sites in the structure's order.", "The remaining notes are on the crystal's structure and ground state.", "The gap in r²SCAN is typically 20 to 30% too narrow, by our tests."], "structure": {"cell": {"a": 3.823, "c": 19.938}, "sites": [["Sr", "2a", 0, 0, 0], ["Sr", "4e", 0, 0, 0.1838], ["Ge", "4e", 0, 0, 0.404], ["O", "2b", 0, 0, 0.5], ["O", "4e", 0, 0, 0.3094], ["O", "8g", 0, 0.5, 0.0947]], "relaxed_in": "r²SCAN", "starting_structure": "a calculated one from the Open Quantum Materials Database"}, "values": {"sites": {"Sr1": {"Vzz_1e21_V_per_m2": 0.78, "asymmetry": 0.0, "isotope": "87Sr", "quadrupole_coupling_size_MHz": 5.76, "highest_NQR_line_MHz": 0.96}, "Sr2": {"Vzz_1e21_V_per_m2": -2.21, "asymmetry": 0.0, "isotope": "87Sr", "quadrupole_coupling_size_MHz": 16.3, "highest_NQR_line_MHz": 2.71}, "Ge": {"Vzz_1e21_V_per_m2": -4.01, "asymmetry": 0.0, "isotope": "73Ge", "quadrupole_coupling_size_MHz": 19.0, "highest_NQR_line_MHz": 3.17}, "O1": {"Vzz_1e21_V_per_m2": 13.2, "asymmetry": 0.0, "Vzz_axis": "along c (towards a neighbouring Ge)", "isotope": "17O", "quadrupole_coupling_size_MHz": 8.17, "highest_NQR_line_MHz": 2.45}, "O2": {"Vzz_1e21_V_per_m2": 7.54, "asymmetry": 0.0, "Vzz_axis": "along c (towards a neighbouring Ge)", "isotope": "17O", "quadrupole_coupling_size_MHz": 4.67, "highest_NQR_line_MHz": 1.4}, "O3": {"Vzz_1e21_V_per_m2": 12.2, "asymmetry": 0.07, "Vzz_axis": "at right angles to c (towards a neighbouring Ge)", "isotope": "17O", "quadrupole_coupling_size_MHz": 7.53, "highest_NQR_line_MHz": 2.26}}}, "ground_state": {"method": "r²SCAN", "program": "dft", "energy_above_hull_meV_per_atom": 76, "magnetic_order": "none"}, "notes_on_the_results": {"notes": ["By Löwdin's projections, O1's p orbital along the axis of Vzz holds 1.48 electrons, and the two across it 1.79 each on average; O2's p orbital along the axis of Vzz holds 1.54 electrons, and the two across it 1.73 each on average; O3's p orbital along the axis of Vzz holds 1.49 electrons, and the two across it 1.78 each on average. These counts move charge from anions to cations, so they compare only between sites with like neighbours, and to about 0.03 electron. In our tests such counts followed large changes of a gradient, but not always those of about 10%."]}, "run_times": {"this_property": ["r²SCAN single point with electric field gradients (12 atoms, 256 k-points): 8 s on 4 vCPUs (AMD EPYC).", "r²SCAN single point (12 atoms, 256 k-points): 9 s on 4 vCPUs (AMD EPYC).", "Together these used 68 vCPU-seconds."]}}